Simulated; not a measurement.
{"formula": "PbZrF6", "space_group": "Fm-3m", "property": "spin–orbit splittings at the band edges", "method": {"name": "r²SCAN with spin–orbit coupling", "program": "dft", "known_error": "In our tests on 11 semiconductors with no atom heavier than tellurium, r²SCAN's split-off energies were typically 5% under the measured ones (in Carrier and Wei, arXiv:cond-mat/0403409), while its gaps are usually too narrow, and its spin splittings have had only one test against measurement (Sakano et al., arXiv:1205.3005)."}, "notes": ["The bands, and so the gap, were made self-consistent with spin–orbit coupling, with no atom moved.", "The crystal has an inversion, which with time reversal keeps every level twofold, so no band's spins are split.", "The remaining notes are on the crystal's structure and ground state.", "The gap of a halide in r²SCAN is typically 25 to 35% too narrow, by our tests.", "With spin–orbit coupling a gap in r²SCAN is usually too narrow, so it needn't be nearer the real one than the gap without."], "caution": "The crystal's structure or ground state is in some doubt; see the notes after the results.", "structure": {"cell": {"a": 8.946}, "sites": [["Pb", "4a", 0, 0, 0], ["Zr", "4b", 0.5, 0.5, 0.5], ["F", "24e", 0.2746, 0, 0]], "relaxed_in": "r²SCAN", "starting_structure": "a calculated one from the Open Quantum Materials Database"}, "values": {"r²SCAN_gap_without_the_coupling_eV": 5.97, "r²SCAN_gap_with_the_coupling_eV": 5.33, "valence_top_at": "L", "conduction_bottom_at": "L", "valence_spin_splitting_meV": 0, "valence_spin_splitting_coefficient_α_eV_Å": 0, "conduction_spin_splitting_meV": 0, "conduction_spin_splitting_coefficient_α_eV_Å": 0}, "ground_state": {"method": "r²SCAN", "program": "dft", "energy_above_hull_meV_per_atom": 67, "magnetic_order": "none"}, "notes_on_the_results": {"notes": ["Without the coupling, neither edge is a threefold level that lies clear of the other bands, so no split-off energy is given.", "The remaining notes are on the crystal's structure and ground state.", "The crystal lies 67 meV per atom above another structure of this formula, one from the Materials Project in space group Cmme."]}, "run_times": {"this_property": ["r²SCAN+SOC single point with band energies (8 atoms, 4×4×4 k-mesh, with a search for the band edges over many further k-points): 4 s on 16 vCPUs (Intel Xeon)."]}}